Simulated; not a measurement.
{"formula": "MgPd6Cu5", "space_group": "Cmmm", "property": "plasma frequency and Fermi velocity", "method": {"name": "r²SCAN", "program": "The DFT code and BoltzTraP2 26.3.1", "known_error": "In our tests on 28 metals, its plasma frequencies missed the measured ones by 13% in the median and were mostly too high, most of all in the magnets Fe and FeSn, at 1.7 and 2.6 times the measured."}, "notes": ["BoltzTraP2 interpolated the bands from 551 irreducible k-points. The sums over the Fermi surface are at 300 K, without spin–orbit coupling. The plasma frequency is Drude's, unscreened. All electrons are taken to have one mean free path λ, which isn't calculated. Correlations that make electrons heavier are left out."], "values": {"plasma_frequency_eV": 5.37, "rms_fermi_velocity_1e5_m_per_s": 7.91, "resistivity_times_mean_free_path_1e-16_ohm_m2": 14.0, "lowest_plasma_frequency_eV": 5.33, "highest_plasma_frequency_eV": 5.41, "resistivity_times_mean_free_path_along_best_axis_1e-16_ohm_m2": 13.8, "resistivity_times_mean_free_path_along_worst_axis_1e-16_ohm_m2": 14.1}, "structure": {"cell": {"a": 4.242, "b": 12.726, "c": 6.014}, "sites": [["Mg", "2a", 0, 0, 0], ["Pd", "4l", 0, 0.5, 0.2546], ["Pd", "8n", 0, 0.1692, 0.2535], ["Cu", "2d", 0, 0, 0.5], ["Cu", "4i", 0, 0.3328, 0], ["Cu", "4j", 0, 0.3355, 0.5]], "relaxed_in": "r²SCAN", "starting_structure": "a calculated one from the Open Quantum Materials Database"}, "ground_state": {"method": "r²SCAN", "program": "dft", "energy_above_hull_meV_per_atom": 0, "magnetic_order": "none"}, "notes_on_the_results": {"notes": ["The plasma frequency is 5.41 eV along b, 5.37 along a and 5.33 along c, with a root mean square of 5.37. On their own k-mesh, these sums have 0.24 states per eV and atom at the Fermi level.", "The resistivity times λ is 13.8 × 10⁻¹⁶ Ω m² along b, 14.0 along a and 14.1 along c, with a harmonic mean of 14.0."]}, "run_times": {"this_property": ["r²SCAN single point with band energies, 5 runs (12 atoms, 270 k-points): from 12 s (bands at 88 k-points) to 27 s (bands at 320 k-points) on 16 vCPUs, summing to 1.7 min.", "BoltzTraP2, band interpolation and Boltzmann transport, 3 runs (12 atoms, 10 bands): from 15 s (88 irreducible k-points) to 18 s (551 irreducible k-points) on 4 vCPUs (AMD EPYC), summing to 48 s.", "Together these used 31 vCPU-minutes."]}}